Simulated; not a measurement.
{"formula": "ZnBe2Te3", "space_group": "Cc", "property": "Seebeck coefficient against doping and temperature", "of": {"carriers": "electrons"}, "method": {"name": "Boltzmann equation at a constant relaxation time, on HSE06's bands with spin–orbit coupling, as our own script fitted them to its levels and r²SCAN's", "program": "The DFT code and BoltzTraP2 26.3.1"}, "notes": ["BoltzTraP2 interpolated the bands from 502 k-points that symmetry leaves distinct, and misses further points near the edges by about 1 meV.", "Each mass is that of one parabolic band with as many electrons and the same conductivity or Seebeck coefficient.", "The values without an axis are for grains of all orientations side by side. In so low a symmetry the axes are the conductivity's principal ones, which are found anew at each doping and temperature.", "While one sign of carrier conducts, the coefficient depends on how the relaxation time changes with energy, and not on its length. The second set of values has scattering in proportion to the density of states, which in doped crystals missed measurements by more, nearly always falling short, and sometimes had the wrong sign.", "Doping only moves the Fermi level in the static crystal's bands, which is crude at 10²¹ per cm³. Phonon drag and polarons are left out, and whether the crystal can be so doped or so heated isn't calculated.", "The remaining notes are on the crystal's structure and ground state.", "The gap in r²SCAN is typically 20 to 30% too narrow, by our tests.", "With spin–orbit coupling a gap in r²SCAN is usually too narrow, so it needn't be nearer the real one than the gap without."], "caution": "Some of these results are doubtful; see the notes after them.", "values": {"net_doping_per_cm3": [1e+18, 1e+19, 1e+20, 1e+21], "seebeck_coefficient_microvolt_per_K": {"300 K": [-490, -298, -138, -37], "600 K": [-602, -405, -218, -80], "900 K": [-664, -467, -274, -118]}, "seebeck_coefficient_with_scattering_by_density_of_states_microvolt_per_K": {"300 K": [-413, -219, -76, -21], "600 K": [-521, -325, -148, -41], "900 K": [-587, -390, -202, -64]}, "seebeck_coefficient_by_axis_microvolt_per_K": {"best conducting": {"300 K": [-475, -282, -124, -39], "600 K": [-582, -385, -200, -83], "900 K": [-671, -474, -282, -123]}, "second": {"300 K": [-481, -288, -135, -30], "600 K": [-603, -406, -223, -69], "900 K": [-644, -447, -255, -106]}, "third": {"300 K": [-592, -392, -177, -41], "600 K": [-643, -444, -242, -87], "900 K": [-687, -488, -291, -124]}}, "conductivity_over_relaxation_time_1e18_per_ohm_m_s": {"300 K": [0.069, 0.69, 6.6, 49], "600 K": [0.063, 0.63, 6.1, 49], "900 K": [0.058, 0.57, 5.6, 49]}, "conductivity_over_relaxation_time_by_axis_1e18_per_ohm_m_s": {"best conducting": {"300 K": [0.1, 0.99, 8.5, 62], "600 K": [0.079, 0.78, 7.2, 61], "900 K": [0.067, 0.67, 6.6, 60]}, "second": {"300 K": [0.083, 0.81, 7.4, 48], "600 K": [0.072, 0.72, 6.9, 48], "900 K": [0.066, 0.66, 6.2, 47]}, "third": {"300 K": [0.024, 0.25, 3.9, 38], "600 K": [0.038, 0.38, 4.1, 39], "900 K": [0.04, 0.4, 4.0, 39]}}, "fermi_level_above_the_conduction_band_bottom_eV": {"300 K": [-0.08, -0.02, 0.07, 0.28], "600 K": [-0.22, -0.1, 0.03, 0.27], "900 K": [-0.39, -0.21, -0.02, 0.25]}, "conductivity_mass_in_electron_masses": {"300 K": [0.41, 0.41, 0.43, 0.57], "600 K": [0.45, 0.45, 0.46, 0.57], "900 K": [0.49, 0.49, 0.5, 0.58]}, "seebeck_mass_in_electron_masses": {"300 K": [0.98, 1.0, 1.2, 1.2], "600 K": [1.2, 1.2, 1.2, 1.4], "900 K": [1.3, 1.3, 1.3, 1.5]}, "highest_power_factor_over_relaxation_time_1e10_W_per_m_K2_s": {"300 K": 13, "600 K": 34, "900 K": 67}, "doping_at_that_power_factor_per_cm3": {"300 K": 1e+20, "600 K": 3e+20, "900 K": 1e+21}, "seebeck_coefficient_at_that_power_factor_microvolt_per_K": {"300 K": -117, "600 K": -140, "900 K": -118}, "gap_of_these_bands_eV": 2.47}, "structure": {"cell": {"a": 7.108, "b": 12.336, "c": 7.1, "beta": 109.23}, "sites": [["Zn", "4a", 0, 0.0858, 0], ["Be", "4a", 0.0001, 0.4168, 0.0009], ["Be", "4a", 0.0013, 0.2538, 0.5014], ["Te", "4a", 0.1082, 0.4181, 0.3688], ["Te", "4a", 0.1328, 0.26, 0.8704], ["Te", "4a", 0.1368, 0.0931, 0.39]], "relaxed_in": "r²SCAN", "starting_structure": "a calculated one from the Alexandria database"}, "ground_state": {"method": "r²SCAN", "program": "dft", "energy_above_hull_meV_per_atom": 10, "magnetic_order": "none"}, "notes_on_the_results": {"notes": ["The bands are r²SCAN's, corrected by a fit to HSE06's own levels at 38 k-points. Near the edges the fit misses a point that is left out of it by about 5 meV, on average.", "The bands have a gap of 2.47 eV, against a gap of 2.12 eV in r²SCAN with spin–orbit coupling.", "Within 0.3 eV of their bottom, the conduction bands have minima at the zone-boundary point k = (0, 1, 0) (one valley), at the zone-boundary point k = (0.5, 0.5, −0.5) (2 valleys, 0.06 eV higher) and at a point near k = (0.63, 0, −0.33) (2 valleys, 0.29 eV higher). Here k is in the reciprocal axes of the conventional cell. Valleys with a barrier of under 15 meV between them count as one.", "The highest power factor is sought among the dopings of 10¹⁷ to 10²¹ per cm³ that give the coefficient the carriers' own sign, and leave the Fermi level within 0.5 eV of the gap. At 900 K it is still rising at one of those limits."], "on_the_method": {"known_error": "In our only tests with gaps over 1 eV in r²SCAN, on three oxides and TiCoSb, whose gaps reach 2.2 eV, it fell short of all 14 measured coefficients, typically by a third."}}, "run_times": {"this_property": ["r²SCAN+SOC single point with band energies, 10 runs (12 atoms, 36 k-points): from 16 s (bands at 5 k-points) to 77 s (bands at 87 k-points) on 16 vCPUs (AMD EPYC), summing to 8.3 min.", "Gaussian-process model of a hybrid's correction to the bands, 3 runs: 4 to 5 s each on 4 vCPUs (AMD EPYC), summing to 13 s.", "HSE06+SOC single point with band energies, 2 runs (12 atoms, 18 k-points, light settings): 5.0 min (bands at 12 k-points) and 6.8 min (bands at 18 k-points) on 16 vCPUs (AMD EPYC).", "BoltzTraP2, band interpolation and Boltzmann transport (12 atoms, 20 bands, 502 irreducible k-points): 35 s on 4 vCPUs (AMD EPYC).", "BoltzTraP2, band interpolation and search for valleys (12 atoms, 20 bands, 502 irreducible k-points): 22 s on 4 vCPUs (AMD EPYC).", "Together these used 5.4 vCPU-hours."]}}